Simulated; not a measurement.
{"formula": "KNa2InCl4", "space_group": "P2/m", "property": "refractive index and optical absorption", "method": {"name": "r²SCAN+rVV10 by independent particles, moved to HSE06's gap, without excitons, local fields, phonons or spin–orbit coupling", "program": "dft", "known_error": "In our tests on 54 crystals with direct gaps over 1.2 eV, it missed the refractive index measured below the gap by 3% on average, while Abbe numbers were about a quarter too high, and absorption near the edge was often only half the measured."}, "notes": ["The onsets share the error of HSE06's gap. In our tests on 31 oxides and halides of Zn, Cd, Ga, In, Ge, Sn or Sb, HSE06's gap was nearly always narrower than the measured one, by 0.55 eV on average.", "Coordinates of k are in the reciprocal axes of the conventional cell.", "The remaining notes are on the crystal's structure and ground state.", "The gap of a halide in r²SCAN+rVV10 is typically 25 to 35% too narrow, by our tests."], "structure": {"cell": {"a": 7.133, "b": 4.109, "c": 7.47, "beta": 108.42}, "sites": [["K", "1a", 0, 0, 0], ["Na", "1f", 0, 0.5, 0.5], ["Na", "1g", 0.5, 0, 0.5], ["In", "1e", 0.5, 0.5, 0], ["Cl", "2m", 0.2347, 0, 0.7135], ["Cl", "2n", 0.258, 0.5, 0.2814]], "relaxed_in": "r²SCAN+rVV10", "starting_structure": "a calculated one from the Alexandria database"}, "values": {"refractive_index_at_long_wavelengths": 1.79, "electronic_permittivity": 3.21, "refractive_index_at_589_nm": 1.85, "refractive_index_at_589_nm_by_polarisation": {"along a": 1.84, "along b": 1.85, "perpendicular to the ab plane": 1.85}, "birefringence_at_long_wavelengths": 0.015, "birefringence_at_589_nm": 0.01, "abbe_number": 19, "onset_of_direct_absorption_at_1_per_μm_eV": 3.86, "onset_above_band_gap_eV": 0.21, "onset_of_direct_absorption_at_10_per_μm_eV": 4.14, "direct_absorption_at_589_nm_per_μm": 0, "efficiency_of_an_ideal_solar_cell_0.5_μm_thick_by_direct_absorption_percent": 0.1}, "ground_state": {"method": "r²SCAN+rVV10", "program": "dft", "energy_above_hull_meV_per_atom": 57, "magnetic_order": "none"}, "notes_on_the_results": {"notes": ["Every transition is moved up by 0.55 eV, which makes the least direct gap 3.84 eV, as in HSE06. The band gap in HSE06 is 3.64 eV, and without phonons nothing is absorbed between the two.", "The transition across r²SCAN+rVV10's least direct gap, at the zone-boundary point k = (0, 0.5, 0), is allowed: its Kane energy 2|p|²/m is 1.19 eV, as a mean over polarisations.", "Some polarisation reaches 1 per μm at 3.84 eV, and at 4.39 eV all of them do, a spread of 0.55 eV. The first polarisation lies along b and the last at 8° from c, 90° apart.", "Up to 11 eV, the mean ε₂, smoothed by 0.1 eV, has peaks of 2.6 at 5.0 eV, 2.9 at 7.0 eV, 2.2 at 8.0 eV and 3.3 at 9.2 eV."]}, "run_times": {"this_property": ["HSE06 single point with band energies (8 atoms, 45 k-points, bands at 8 k-points): 19 s on 16 vCPUs (Intel Xeon).", "r²SCAN+rVV10 single point with independent-particle optics (8 atoms, 80 k-points, 73 bands, k·p interpolation between the k-points): 49 s on 4 vCPUs (Intel Xeon).", "r²SCAN+rVV10 single point with independent-particle optics (8 atoms, 80 k-points, 1 k-point for the optics, 17 empty bands): 26 s on 4 vCPUs (Intel Xeon).", "Together these used 10 vCPU-minutes."]}}